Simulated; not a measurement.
{"formula": "CuNb2Te4", "space_group": "C2/m", "property": "plasma frequency and Fermi velocity", "method": {"name": "r²SCAN", "program": "The DFT code and BoltzTraP2 26.3.1", "known_error": "In our tests on 28 metals, its plasma frequencies missed the measured ones by 13% in the median and were mostly too high, most of all in the magnets Fe and FeSn, at 1.7 and 2.6 times the measured."}, "notes": ["BoltzTraP2 interpolated the bands from 2576 irreducible k-points. The sums over the Fermi surface are at 300 K, without spin–orbit coupling. The plasma frequency is Drude's, unscreened. All electrons are taken to have one mean free path λ, which isn't calculated. Correlations that make electrons heavier are left out."], "structure": {"cell": {"a": 14.921, "b": 3.706, "c": 6.759, "beta": 116.43}, "sites": [["Cu", "2a", 0, 0, 0], ["Nb", "4i", 0.2553, 0, 0.1877], ["Te", "4i", 0.0988, 0, 0.7633], ["Te", "4i", 0.3582, 0, 0.6853]], "relaxed_in": "r²SCAN", "starting_structure": "a calculated one from the Alexandria database"}, "values": {"plasma_frequency_eV": 2.54, "rms_fermi_velocity_1e5_m_per_s": 3.49, "resistivity_times_mean_free_path_1e-16_ohm_m2": 28.6, "lowest_plasma_frequency_eV": 2.05, "highest_plasma_frequency_eV": 3.2, "resistivity_times_mean_free_path_along_best_axis_1e-16_ohm_m2": 19.3, "resistivity_times_mean_free_path_along_worst_axis_1e-16_ohm_m2": 46.8}, "ground_state": {"method": "r²SCAN", "program": "dft", "energy_above_hull_meV_per_atom": 77, "magnetic_order": "none"}, "notes_on_the_results": {"notes": ["The plasma frequency is 3.20 eV along b, 2.23 at 10° from c and 2.05 at 10° from the normal to the bc plane, with a root mean square of 2.54. On their own k-mesh, these sums have 0.49 states per eV and atom at the Fermi level.", "The resistivity times λ is 19.3 × 10⁻¹⁶ Ω m² along b, 31.5 at 3° from c and 46.8 at 3° from the normal to the bc plane, with a harmonic mean of 28.6.", "The remaining notes are on the crystal's structure and ground state.", "Another structure of this formula, one from the Materials Project in space group Pm, lies 43 meV per atom below the crystal."]}, "run_times": {"this_property": ["r²SCAN single point with band energies, 8 runs (7 atoms, 288 k-points): from 5 s (bands at 128 k-points) to 37 s (bands at 1,288 k-points) on 16 vCPUs, summing to 2.2 min.", "BoltzTraP2, band interpolation and Boltzmann transport, 4 runs (7 atoms, 4 bands): from 3 s (128 irreducible k-points) to 52 s (2,576 irreducible k-points) on 4 vCPUs (AMD EPYC), summing to 66 s.", "Together these used 40 vCPU-minutes."]}}